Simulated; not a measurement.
{"step": "Al(CH3)3Cl* → Al(CH3)2Cl* + CH3*", "face": "Ni(111)", "about": "Part of a network of reactions for the thermal atomic layer deposition of Ni on itself. The slab was cut from the crystal at rev-vdW-DF2's lattice (a = 3.497 Å), and is 6.1 Å thick, with its lowest 50% of atoms held. It's a magnet in rev-vdW-DF2, with up to 0.7 μB on an atom, and the learned potentials that proposed its structures take no spin. In rev-vdW-DF2's tests of this slab with Cl, CO and an adatom, a finer k-mesh than the energies' moved an energy of adsorption by up to 0.01 eV (0.8%), a wider cell (where the site was the same) by 0.007 eV (0.4%), and more held layers by 0.01 eV (0.6%), where the percentages are of those energies' mean size. r²SCAN+rVV10 makes the clean slab a stronger magnet than rev-vdW-DF2 does (0.81 μB an atom against 0.65), and can stand apart on it: counted from CH₄ and H₂, it puts a C atom 0.48 eV higher, against at most 0.13 on the pure metals without spin.", "method": "Plane-wave PAW DFT in our DFT code. rev-vdW-DF2 made the structures and vibrations, from starts that learned potentials proposed, and r²SCAN+rVV10, optB88-vdW and RPBE are single points on those structures. optB88-vdW is close kin to rev-vdW-DF2, so their agreement shows little, and RPBE has no dispersion, so it binds large fragments too weakly. A star marks what is adsorbed. Each fragment is alone in its cell on a clean face, where a film that grows is crowded and rough. Energies are electronic, with no zero-point energy unless they say so. The slab is Ni64, with its lowest 32 atoms held, in a cell of 0.85 nm² by 25 Å, with a dipole correction. Its k-mesh is 2×2 shifted for structures and 3×3 shifted for energies, which are extrapolated from a Gaussian smearing of 0.2 eV. Each energy had a search for lower electronic states. rev-vdW-DF2's also tested for a magnet, and the other methods have spin only where it found one. Wavenumbers are with the slab held still, so by the reduced mass the stretch of a bond to one of its atoms is too low, by up to about half where that atom is much the lighter. Reactants and products are each at their lowest found, and apart, from runs that aren't among those timed here. For a metal complex that any cycle doses, a whole silane, H2, O2, O3 and N2O, that is only among the forms in which it lands from the gas. Atoms count as bonded within 1.22 times the sum of their covalent radii plus 0.1 Å, and hollows of different stacking aren't told apart.", "search": "The learned potential PET-MAD began 18 scans and 40 guesses with the bonds half made, and refined the lowest, which it also tried at 24 other places. Another learned potential climbed from 32 copies of the lowest tops. A second search began from a low pose of Al(CH3)3Cl* that DFT had relaxed, and DFT also tried pulling that apart. DFT tried 4 of the lowest paths, and a lower one may exist. Moves between sites and conformers are taken to be faster than the step. One calculator jumped between all these structures, which is the likely cause of any warning on its trajectory's energy.", "known_errors": ["Against 15 barriers of small molecules on Ru, Rh, Ir and NiAl, derived from measurements (three are those of functionals that match molecular beams, one of them RPBE), the mean absolute error was 0.41 eV (46% of the mean size) in rev-vdW-DF2, 0.50 (55%) in r²SCAN+rVV10, 0.35 (39%) in optB88-vdW and 0.16 (18%) in RPBE. On average rev-vdW-DF2 put the 7 from the gas 0.56 eV (77%) too low, the 5 splittings on the surface 0.29 eV (31%) too low and the 3 recombinations 0.28 eV (22%) too high. In rev-vdW-DF2, 29 differences between them of over 0.2 eV (0.87 on average) were 58% off, and 86% had the right sign. So rev-vdW-DF2 missed our pass mark (0.2 eV and 25%, with differences under 50% off and 85% right in sign). RPBE met it. Trends between faces are barely tested. No measured case had a halogen, a precursor or a large ligand, or was on Mo or a silicide.", "In all 26 whole reactions that were checked against tabulated enthalpies (of metal halides, carbonyls and RuO₄), all four methods put the way from the gaseous precursor to the film too far uphill, by a mean 1.6 to 1.9 eV a molecule (47% to 57% of the mean size). Their spread doesn't show this error, and how it's shared among the steps is unknown.", "A random 162 steps were searched again on PET-MAD alone, about three times as hard and from another seed. In rev-vdW-DF2 its top was over 0.1 eV lower (about 14% of a typical barrier) in 24, and that much higher in 11. Only 10 of the lower ones were converged saddles that lead to the products, and those were at most 0.5 eV lower.", "As a test of the program alone, VASP made r²SCAN+rVV10 single points on the same structures for 1099 steps of smaller fragments without spin. Its barriers differed from our DFT code's by a mean 0.004 eV (0.6% of their mean size), and by at most 0.03."], "outcome": "On the lowest proposed path DFT couldn't converge this step's saddle, so the barrier is only an estimate, which may be too high or too low. The top is no stationary point: DFT relaxed it with its reacting coordinates held where PET-MAD's path was highest, and with springs on any other bond within the adsorbate that was about to part. ", "reaction_energy_eV": {"rev-vdW-DF2": -0.33, "r²SCAN+rVV10": -0.26, "optB88-vdW": -0.31, "RPBE": -0.33, "range": "0.07 eV, 23% of their mean size (0.07 eV without RPBE)", "signs": "agree"}, "in_rev-vdW-DF2": {"apart": {"Al(CH3)3Cl*": "Al to 3 Ni; C to 2 Ni (×2); H to 1 Ni (×2); Cl to 1 Ni", "Al(CH3)2Cl*": "Al to 3 Ni; C to 1 Ni; Cl to 3 Ni", "CH3*": "C to 3 Ni"}, "at_the_top": {"bonds_to_the_slab_Å": {"Al1–Ni(s)": [2.31, 2.39, 2.84], "C2–Ni(s)": [2.08, 2.08, 2.22], "H5–Ni(s)": [1.76], "C6–Ni(s)": [2.06, 2.17], "H7–Ni(s)": [1.74], "Cl14–Ni(s)": [2.38]}, "own_bonds_Å": {"C2–H5": 1.15, "Al1–C6": 2.42, "C6–H7": 1.16, "Al1–C10": 1.96, "Al1–Cl14": 2.27}, "bader_charge_e": -0.01, "bader_charges_e": {"Al1": 2.12, "C2": -0.39, "C6": -0.44, "C10": -0.7, "Cl14": -0.72}, "work_function_eV": {"clean": 5.33, "with_it": 4.61}, "d_band_centre_of_the_bonded_atoms_when_clean_eV": -1.46, "moment_of_the_cell_μB": {"clean": 41.45, "with_it": 39.97}, "largest_move_of_a_slab_atom_Å": 0.14, "wavenumbers_cm-1": "31 70 83 97 113 134 140 152 159 232 246 263 303 326 336 369 371 554 629 653 657 667 724 765 1182 1210 1273 1306 1308 1400 1404 1412 1444 2367 2408 2682 2855 2905 2932 2948 3007 3011", "structure_Å": "Al1 0.00 0.00 2.06; C2 2.67 -0.68 1.62; H3 2.69 -1.76 1.95; H4 2.25 -0.16 2.50; H5 3.77 -0.34 1.75; C6 -2.40 -0.14 1.81; H7 -3.54 0.01 1.77; H8 -2.18 0.69 2.52; H9 -2.33 -1.09 2.36; C10 0.10 -1.03 3.73; H11 0.95 -0.72 4.35; H12 0.21 -2.11 3.51; H13 -0.81 -0.90 4.33; Cl14 0.20 2.21 2.52; Ni(s) 1.37 -0.09 0.10; Ni(s) 0.10 2.09 0.14; Ni(s) -1.24 -0.08 0.11; Ni(s) 2.56 -2.23 0.04; Ni(s) 3.82 -0.03 0.02; Ni(s) -3.63 -0.04 0.03"}}, "notes": ["Another path has a saddle in rev-vdW-DF2, at +0.90 eV from this top."], "doubts": ["Some of these results are doubtful; see the notes after them."], "notes_on_the_results": {"doubts": ["Al(CH3)3Cl* is 0.83 eV higher in rev-vdW-DF2 in the lowest pose found with no bond past the usual limit.", "Al(CH3)2Cl* has a pose 0.14 eV lower in rev-vdW-DF2 that counts as broken, though its Al–C distance is only 2.81 Å, so its energy depends on where a bond is taken to end."]}, "run_times": ["a search for a fragment's poses with the learned potential PET-MAD (78 atoms): 1,648 s on 16 vCPUs (Intel Xeon).", "a search for a step's saddles with the learned potential PET-MAD, 2 runs (78 atoms): 731 to 1,405 s each on 16 vCPUs (AMD EPYC).", "rev-vdW-DF2 search for a saddle and its ends in our DFT code, with the learned potential PET-MAD choosing the steps, 4 runs (78 atoms): 630 to 12,456 s each on 16 vCPUs (AMD EPYC, Intel Xeon).", "rev-vdW-DF2 relaxation of a slab in our DFT code (64 atoms): 78 s on 16 vCPUs (AMD EPYC).", "rev-vdW-DF2 single point on a slab in our DFT code, with a search for lower electronic states, 3 runs (64 to 78 atoms): 123 to 237 s each on 16 vCPUs (AMD EPYC).", "r²SCAN+rVV10 single point on a slab in our DFT code, with a search for lower electronic states, 2 runs (64 to 78 atoms): 461 to 859 s each on 16 vCPUs (AMD EPYC).", "optB88-vdW single point on a slab in our DFT code, with a search for lower electronic states, 2 runs (64 to 78 atoms): 193 to 463 s each on 16 vCPUs (AMD EPYC, Intel Xeon).", "RPBE single point on a slab in our DFT code, with a search for lower electronic states, 2 runs (64 to 78 atoms): 163 to 187 s each on 16 vCPUs (AMD EPYC, Intel Xeon).", "searches for saddles and their ends with a learned potential, and not DFT (78 atoms): 11 s on one shared H100.", "rev-vdW-DF2 force constants of an adsorbate by finite differences in our DFT code, 3 runs (78 atoms): 641 to 1,148 s each on 16 vCPUs (AMD EPYC, Intel Xeon)."]}